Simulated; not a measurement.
{"formula": "CuTi4S8", "space_group": "F-43m", "property": "relaxed structure and formation energy", "method": {"name": "r²SCAN", "program": "dft", "known_error": "On compounds other than oxides and halides in our tests, it missed measured formation enthalpies by 0.06 eV per atom and volumes by 1.6% on average. Its competing phases and elements may have used one too. Put on one zero, their energies agreed within 0.13 meV per atom in nine of ten, but about one magnetic run in fifty ended in another state."}, "notes": ["A learned potential took the relaxation's first steps, and DFT finished it. No distortion of lower symmetry was looked for, except any that an order of spins or orbitals brings, so the crystal may be unstable against one.", "The hull is built from a list of measured and predicted phases of these elements, in the same method. Most of those were relaxed by a learned potential and then loosely by DFT, which in a few left the potential's cell as it was.", "In our tests the cohesive energies of 22 transition metals missed by 0.4 eV per atom on average, and a compound carries its elements' errors in proportion.", "The states at the Fermi level are averaged over about 0.1 eV.", "A label such as S1 counts that element's sites, in the structure's order.", "The formation energy is relative to fcc Cu, ω-Ti (lower in r²SCAN than its usual form) and orthorhombic S₈.", "Our list of phases has no other structure of this formula, so none was compared."], "structure": {"cell": {"a": 9.918}, "sites": [["Cu", "4a", 0, 0, 0], ["Ti", "16e", 0.3785, 0.3785, 0.3785], ["S", "16e", 0.1302, 0.1302, 0.1302], ["S", "16e", 0.6216, 0.6216, 0.6216]], "relaxed_in": "r²SCAN", "before_relaxation": {"source": "a calculated one from the Alexandria database", "space_group": "F-43m", "cell": {"a": 9.955}, "sites": [["Cu", "4a", 0, 0, 0], ["Ti", "16e", 0.3787, 0.3787, 0.3787], ["S", "16e", 0.1305, 0.1305, 0.1305], ["S", "16e", 0.6216, 0.6216, 0.6216]]}}, "values": {"formation_energy_eV_per_atom": -1.427, "energy_above_hull_meV_per_atom": 0, "cohesive_energy_eV_per_atom": 4.99, "band_gap_eV": 0.0, "states_at_fermi_level_per_eV_per_atom": 0.44, "unenhanced_sommerfeld_coefficient_mJ_per_K2_per_mol_of_atoms": 1.04, "density_g_per_cm3": 3.48, "volume_Å3_per_atom": 18.76, "magnetic_order": "none", "dimensions_of_bonding": 3, "is_polar": false, "nearest_neighbours_Å": {"Cu–S": 2.24, "Ti–S": 2.41}, "neighbours": {"Cu": "4 S at 2.24 Å [CuS₄ tetrahedron]", "Ti": "6 S (3 at 2.41 and 3 at 2.47 Å) [TiS₆ octahedron, angles 86 to 92°]", "S1": "1 Cu at 2.24 Å and 3 Ti at 2.47 Å", "S2": "3 Ti at 2.41 Å"}, "shortest_distances_of_other_pairs_Å": {"Ti–Ti": 3.41}, "lowest_mixture_of_other_formulas": [{"formula": "CuTi3S6", "space_group": "P3m1", "share_of_atoms": 0.769, "formation_energy_eV_per_atom": -1.402, "structure_is_from": "the Materials Project"}, {"formula": "TiS2", "space_group": "P-3m1", "share_of_atoms": 0.231, "formation_energy_eV_per_atom": -1.498, "structure_is_from": "the Materials Project"}], "energy_above_that_mixture_meV_per_atom": -3}, "notes_on_the_results": {"notes": ["Through its 4 S, Cu shares corners with 12 Ti. Through its 6 S, Ti shares edges with 6 Ti, and corners with 3 Cu.", "The relaxed crystal is itself among the listed phases, one built by analogy with a form of CuZr₄S₈.", "No lower state came from starting with parallel spins."]}, "run_times": {"relaxation_and_ground_state": ["The learned potential PET-MAD, first guess at the structure, which DFT may not use (13 atoms): 10 s on 4 vCPUs (Intel Xeon).", "r²SCAN single point, 5 runs (13 atoms): from 9 s (5×5×5 k-mesh, light settings) to 18 s (4×4×4 k-mesh, spin-polarised) on 4 vCPUs (AMD EPYC), summing to 72 s.", "r²SCAN relaxation (13 atoms, 6×6×6 k-mesh, 5 steps): 10 s on 16 vCPUs (AMD EPYC).", "r²SCAN single point with band energies (13 atoms, 6×6×6 k-mesh, bands at 45 k-points): 26 s on 4 vCPUs (AMD EPYC).", "Together these used 9.9 vCPU-minutes."]}}